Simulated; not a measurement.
{"film": "amorphous In–Ga–Zn oxide (In:Ga:Zn = 1:3:6)", "defect": "one H in an oxygen vacancy", "method": "Plane-wave PAW DFT in VASP 6.6.1, with the potentials In_d, Ga_d_GW, Zn, O and H, at 450 eV, in a periodic amorphous cell of about 72 metal atoms, made self-consistent at the one k-point (¼, ¼, ¼). Each run begins with a rough one in PBEsol, which in a charged cell gives a BRMIX warning, as it starts from neutral atoms. Every run is a single point at a structure that r²SCAN relaxed in our DFT code, in a cell that a learned potential had quenched. A defect's structure is a minimum from a search about one site. It needn't be the lowest there, nor its charge the stable one. The cell has one defect for about 100 O, and a uniform background cancels any charge. Its O are matched to the perfect film's by the least movement, which also names any vacant site, and a distance from the defect is from the nearest of that site and its H. r²SCAN and LAK are meta-GGAs, and HSE06 is a screened hybrid. A hyperfine coupling, as ESR or ENDOR sees it, is between the cell's one unpaired electron and a nucleus, with the atoms at rest, scalar relativity and no spin–orbit coupling. It has an isotropic (Fermi contact) part and a dipolar one, and its principal values include both. The core's polarisation is included for O, and left out for the metals. The nuclear g-factors are 5.586 for ¹H, −0.758 for ¹⁷O, 1.231 for ¹¹⁵In, 1.344 for ⁶⁹Ga and 0.350 for ⁶⁷Zn, from PySCF's table. An atom's spin is that within its own sphere, so the atoms' spins add up to less than one, and H's small sphere holds only about 37% of a neutral H atom's. The spread is the share of the atoms over which the spin lies, by the participation ratio of their spins' sizes. The pattern's standard deviation is that in field of all the ESR lines together, resolved splittings included, from the couplings of all the cell's In, Ga and H, taken as those isotopes, over all directions, at a g of 2 and in a much greater field. It isn't one line's width, and where one nucleus gives most of it, ESR may see separate lines. In, Ga and Zn count as bonded to O within 2.65, 2.35 and 2.5 Å, and to H within 2.45, 2.2 and 2.25, and H to O within 1.3.", "film's_making": "The film is modelled by 8 cubic, periodic and stoichiometric cells of 154 atoms, with no surface and no hydrogen of their own. A learned potential cooled each from a melt, at 10 K/ps from 1,900 to 700 K, at no pressure. r²SCAN relaxed the cells to zero pressure, though a cube keeps a shear stress of about 1 GPa, and aged them: it put a vacancy (neutral, and +2) or a proton at each O, or a hydride beside each metal atom, relaxed, undid that and relaxed again, and kept any form that was over 0.04 eV lower with no O–O or metal–metal bond. A wider search can still find lower ones. A sputtered or ALD film isn't made so, and its structure may differ.", "known_errors": "Such a form is almost never the stable one, and many sites have none. Of about 2,100, 99% lay over the mean of the two neighbouring charges in HSE06, and a neutral H atom by 1.7 to 3.2 eV. In eight small radicals in r²SCAN, each element's largest principal values were on average within 3% of those of PySCF with all electrons. In another, whose spin lies in a p orbital of O, r²SCAN's isotropic part there was 50% too large, and HSE06's 4%. At a Zn with spin in its d shell, the core's term that is left out can exceed the isotropic coupling. In six defects' cells in r²SCAN, four k-points moved the largest isotropic coupling by at most 3%, though in three the gap closed, so a larger cell, which wasn't tried, might not hold the electron so. LAK's and HSE06's values are at r²SCAN's structure, and would differ at their own. No second code has repeated a film.", "lab_check": "Against the largest principal values at ten nuclei, of interstitial Zn in ZnSe, H in CaF₂, muonium in MgO and the radicals ZnH, GaO and InO, HSE06's median miss was 5%, with eight within 30%, which passes our bars of 15% and three quarters. r²SCAN's was 5%, and LAK's 6%. But the only Ga and In among them, in GaO and InO, were 46 and 68% too small in HSE06, 30 and 44% in r²SCAN, and 10 and 12% in LAK. We found no measured coupling of a vacancy, or in a film.", "series": "Hyperfine couplings: single H atoms in oxygen vacancies in amorphous In–Ga–Zn oxide (In:Ga:Zn = 1:3:6)", "cell": {"name": "cell 6, site 73", "atoms_with_no_defect": "In7 Ga21 Zn42 O84", "side_Å": 12.43, "film's_density_g/cm³": 5.44}, "charge": "0", "hydrogen_is": "H on metal", "metals_about_the_vacant_site_in_the_perfect_film": "Ga2Zn2", "atoms_within_4_Å_of_the_defect_or_described_below,_by_their_numbers_in_this_cell,_xyz_in_Å": "the vacant site: 0.17 -0.51 -0.29; H 153: 0.00 0.00 0.00; Zn 58: -0.29 -0.56 1.49; Zn 42: -0.68 1.32 -1.17; O 97: -1.47 -0.12 -2.20; Ga 15: -1.62 -1.87 -1.77; O 139: -1.64 2.36 0.22; O 84: -2.18 0.03 1.94; O 116: 1.40 -0.58 2.54; O 114: 0.01 -2.67 -2.33; O 82: 2.55 -2.30 -0.56; O 138: 2.00 -0.11 -2.70; Ga 16: 3.07 -0.68 -1.29; O 146: 1.21 2.37 -1.63; O 142: 3.07 0.64 -0.02; O 112: -0.57 -2.37 2.31; Ga 19: 2.42 2.35 -0.21; Ga 26: 1.40 -3.51 -1.38; Ga 9: -2.22 1.89 1.92; Zn 49: 0.96 -1.43 -3.57; O 105: -2.56 -2.71 -0.53; Zn 50: 3.12 0.04 1.85; O 140: 1.59 3.06 1.19; Zn 62: -0.25 3.59 1.12; Zn 53: -1.99 -3.22 1.24; Zn 59: 1.40 -2.53 2.77; O 126: -1.25 2.95 -2.37; Zn 41: 4.97 -0.70 -3.10; Ga 12: -4.83 0.50 -1.69; O 104: 5.72 0.73 -1.97", "electrons": "one more than O²⁻, OH⁻, H⁻ and H₂ need", "spin's_spread": {"r²SCAN": 0.044, "LAK": 0.042, "HSE06": 0.038}, "atom_with_the_most_spin_in_its_sphere": {"r²SCAN": "Ga 16", "LAK": "Ga 16", "HSE06": "Ga 16"}, "nuclei,_which_are_any_H_and_the_atoms_with_the_most_spin_or_contact_density": [{"nucleus": "¹H of atom 153", "neighbours_(and_how_many_O_each_metal_has)": "Zn at 1.62 Å (3 O), Zn at 1.89 Å (4 O); nearest O at 2.65 and 2.88 Å", "spin_in_s,_p_and_d": {"r²SCAN": "0.001 0.000 0.000", "LAK": "0.001 0.000 0.000", "HSE06": "0.001 0.000 0.000"}, "isotropic_coupling_MHz": {"r²SCAN": 5.0, "LAK": 4.2, "HSE06": 3.2}, "principal_values_MHz": {"r²SCAN": [4.2, 4.4, 6.3], "LAK": [3.5, 3.6, 5.6], "HSE06": [2.4, 2.6, 4.7]}}, {"nucleus": "⁶⁹Ga of atom 16", "neighbours": "O at 1.84, 1.85 and 1.86 Å; nearest metal Zn at 2.62 Å", "from_the_defect_Å": 3.08, "in_the_perfect_film": "O at 1.82, 1.83, 1.87 and 1.90 Å; nearest metal Ga at 3.05 Å", "moved_from_there_Å": 1.23, "spin_in_s,_p_and_d": {"r²SCAN": "0.111 0.100 0.010", "LAK": "0.118 0.105 0.009", "HSE06": "0.119 0.107 0.012"}, "isotropic_coupling_MHz": {"r²SCAN": 2170, "LAK": 2299, "HSE06": 2291}, "principal_values_MHz": {"r²SCAN": [2102, 2104, 2303], "LAK": [2224, 2226, 2447], "HSE06": [2218, 2220, 2436]}}, {"nucleus": "⁶⁷Zn of atom 41", "neighbours": "O at 1.94, 1.94 and 1.97 Å; nearest metal Ga at 2.62 Å", "from_the_defect_Å": 5.56, "in_the_perfect_film": "O at 1.91, 1.92, 1.94 and 2.50 Å; nearest metal Zn at 2.98 Å", "moved_from_there_Å": 0.32, "spin_in_s,_p_and_d": {"r²SCAN": "0.027 0.029 0.026", "LAK": "0.027 0.031 0.024", "HSE06": "0.030 0.032 0.024"}, "isotropic_coupling_MHz": {"r²SCAN": 121, "LAK": 114, "HSE06": 130}, "principal_values_MHz": {"r²SCAN": [109, 118, 135], "LAK": [102, 111, 129], "HSE06": [119, 127, 145]}}, {"nucleus": "¹⁷O of atom 138", "neighbours_(and_how_many_O_each_metal_has)": "Ga at 1.85 Å (4 O), Ga at 1.86 Å (3 O), Zn at 1.89 Å (4 O)", "from_the_defect_Å": 3.05, "in_the_perfect_film": "Ga at 1.89 Å (4 O), Ga at 1.90 Å (4 O), Zn at 1.94 Å (4 O), Zn at 2.50 Å (4 O)", "moved_from_there_Å": 0.26, "spin_in_s,_p_and_d": {"r²SCAN": "0.009 0.059 0.000", "LAK": "0.009 0.062 0.000", "HSE06": "0.010 0.058 0.000"}, "isotropic_coupling_MHz": {"r²SCAN": -84, "LAK": -86, "HSE06": -87}, "principal_values_MHz": {"r²SCAN": [-72, -72, -108], "LAK": [-74, -74, -109], "HSE06": [-75, -75, -111]}}, {"nucleus": "¹⁷O of atom 104", "neighbours_(and_how_many_O_each_metal_has)": "Ga at 1.88 Å (4 O), Ga at 1.91 Å (4 O), Zn at 1.97 Å (3 O)", "from_the_defect_Å": 5.93, "in_the_perfect_film": "Ga at 1.89 Å (4 O), Ga at 1.93 Å (4 O), Zn at 1.94 Å (4 O)", "moved_from_there_Å": 0.14, "spin_in_s,_p_and_d": {"r²SCAN": "0.010 0.054 0.000", "LAK": "0.010 0.058 0.000", "HSE06": "0.011 0.051 0.000"}, "isotropic_coupling_MHz": {"r²SCAN": -93, "LAK": -95, "HSE06": -94}, "principal_values_MHz": {"r²SCAN": [-83, -83, -114], "LAK": [-85, -85, -116], "HSE06": [-84, -84, -115]}}, {"nucleus": "⁶⁹Ga of atom 26", "neighbours": "O at 1.78, 1.85, 1.89 and 1.89 Å; nearest metal Zn at 3.06 Å", "from_the_defect_Å": 3.43, "in_the_perfect_film": "O at 1.77, 1.86, 1.87 and 1.89 Å; nearest metal Ga at 3.05 Å", "moved_from_there_Å": 0.05, "spin_in_s,_p_and_d": {"r²SCAN": "0.003 0.002 0.001", "LAK": "0.002 0.002 0.001", "HSE06": "0.002 0.002 0.001"}, "isotropic_coupling_MHz": {"r²SCAN": 54.5, "LAK": 44.0, "HSE06": 46.9}, "principal_values_MHz": {"r²SCAN": [52.2, 52.9, 58.4], "LAK": [41.7, 42.2, 48.1], "HSE06": [44.7, 45.2, 50.8]}}, {"nucleus": "⁶⁹Ga of atom 12", "neighbours": "O at 1.82, 1.86, 1.88 and 1.91 Å; nearest metal Ga at 2.97 Å", "from_the_defect_Å": 5.14, "in_the_perfect_film": "O at 1.83, 1.84, 1.88 and 1.93 Å; nearest metal Ga at 2.95 Å", "moved_from_there_Å": 0.08, "spin_in_s,_p_and_d": {"r²SCAN": "0.002 0.001 0.001", "LAK": "0.002 0.001 0.001", "HSE06": "0.002 0.001 0.001"}, "isotropic_coupling_MHz": {"r²SCAN": 39.9, "LAK": 32.5, "HSE06": 30.1}, "principal_values_MHz": {"r²SCAN": [38.0, 38.5, 43.1], "LAK": [30.6, 31.0, 36.0], "HSE06": [28.3, 28.6, 33.4]}}], "ESR_pattern's_standard_deviation_mT": {"whole": {"r²SCAN": 86.9, "LAK": 92.0, "HSE06": 91.7}, "without_the_nucleus_that_adds_most": {"r²SCAN": 5.5, "LAK": 3.9, "HSE06": 3.6}}, "run_times": ["r²SCAN single point with spin, and hyperfine couplings, in VASP (154 atoms): 1,050 s on 16 vCPUs (Intel Xeon).", "LAK single point with spin, and hyperfine couplings, in VASP (154 atoms): 2,229 s on 16 vCPUs (AMD EPYC).", "HSE06 single point with spin, and hyperfine couplings, in VASP (154 atoms): 2,373 s on 32 vCPUs (Intel Xeon)."]}